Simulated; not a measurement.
{"formula": "TlNpMoO6", "space_group": "P-31c", "property": "magnetic ground state among collinear orders", "method": {"name": "r²SCAN+U (U = 1 eV on Np and 2.7 eV on Mo)", "program": "dft", "known_error": "Our tests don't give its error for the magnetic order of a compound of Np or Pu, and it can choose the wrong order, or give one to a crystal that really has none."}, "notes": ["The moments are spins alone, and a site's is that within a sphere whose radius is about 0.4 of its atom's shortest bond. That holds only a third to three quarters of a 4d or 5d ion's spin.", "The values with spin–orbit coupling rest on a further run, with no atom moved and the spins started along c. All the others leave it out. A small change in an actinide's spin doesn't show that the coupling matters little.", "The moments on neptunium are the spins alone, without the orbital moment, which opposes the spin and is usually as large or larger. The real moments on neptunium, and their order, may be quite different, or they may vanish.", "The gap in r²SCAN+U may be too narrow, but a U on Mo or W can also open a gap in a crystal that is really a metal."], "caution": "Some of these results are doubtful; see the notes after them.", "structure": {"cell": {"a": 5.489, "c": 11.968}, "sites": [["Tl", "2b", 0, 0, 0], ["Np", "2c", "1/3", "2/3", 0.25], ["Mo", "2d", "2/3", "1/3", 0.25], ["O", "12i", 0.015, 0.3898, 0.6603]], "relaxed_in": "r²SCAN+U (U = 1 eV on Np and 2.7 eV on Mo)", "starting_structure": "a calculated one from the Alexandria database"}, "values": {"magnetic_order": "ferromagnetic", "kind_of_order_is_decided_in_this_method": false, "net_moment_μB_per_formula_unit": 2.0, "magnetisation_T": 0.15, "site_moments_μB": {"Np": 1.34, "Mo": 0.47, "O": -0.07}, "with_spin_orbit": {"sizes_of_spin_moments_μB": {"Np": 1.22, "Mo": 0.47}, "net_spin_moment_μB_per_formula_unit": 1.92}, "without_it_on_the_same_k_points": {"sizes_of_spin_moments_μB": {"Np": 1.34, "Mo": 0.47}, "net_spin_moment_μB_per_formula_unit": 2.0}, "list_of_orders": [{"order": "parallel spins", "energy_meV_per_magnetic_atom": 0}, {"order": "spins opposed in none of the Mo–Np pairs at 3.17 Å and half at 5.98 Å", "energy_meV_per_magnetic_atom": 0.0}, {"order": "spins opposed in none of the Mo–Np pairs at 3.17 Å and all at 5.98 Å", "energy_meV_per_magnetic_atom": 0.1}, {"order": "spins opposed in 1/3 of the Mo–Np pairs at 3.17 Å and half at 5.98 Å", "energy_meV_per_magnetic_atom": 24}, {"order": "Mo opposed to Np (spins opposed in all of the Mo–Np pairs at 3.17 Å and all at 5.98 Å) (0.8 μB on Np)", "energy_meV_per_magnetic_atom": 66}]}, "ground_state": {"method": "r²SCAN+U", "program": "dft", "energy_above_hull_meV_per_atom": 153}, "notes_on_the_results": {"notes": ["By their coarse meshes of k-points, the list's energies can be several meV off.", "The magnetic order is undecided, since the lowest states are too close to rank with confidence. One of them has opposed spins and no net moment, and the values are for another.", "This is the lowest state found from 16 collinear starts. The list's distances and energies, per Np or Mo atom, are from rougher runs with fewer k-points, on the structure relaxed from parallel spins. The gap depends on the order: in r²SCAN+U and on the same k-points, another state, with opposed spins and no net moment, has a gap that is 0.12 eV wider. The list leaves out further states, from +25 up.", "The electrons with a U may settle in several states, and this is the lowest that a search found in this cell."]}}